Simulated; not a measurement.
{"material": "amorphous SiO₂/largely crystalline HfO₂ with an oxide layer of Cs", "family": "dipole layers between amorphous silica and largely crystalline hafnia", "design": {"dopant": "Cs", "codopant": null, "share": 50}, "added_cations_1e14_per_cm2": {"Cs": 7.26}, "method": "Learned potentials made this structure. NEP89 quenched the two films, and PET-MAD relaxed them, and then, with every mass set to 25 u, melted the middle of the stack at 5000 K, held it at 3200 K for 4.5 ps, cooled it to 1400 K in 9 ps and then to 100 K, and relaxed it. r²SCAN at 500 eV (PAW, Γ point, dipole correction) then relaxed it for up to 12 steps, towards 0.12 eV/Å. Atoms tagged 0 stayed where the potentials put them, and those tagged 2 moved as one body. The undoped stacks' and crystalline oxides' values were calculated beforehand in the DFT code, with the same PAW files. A threshold shift is the vacuum step of a blank, which is the same stack with a layer of HfO₂, less this stack's.", "check_against_measurements": "This method missed its check: for six elements, differences between mean shifts were 0.32 V off, where 0.25 was allowed and predicting no change gives 0.44. That supports a large change's direction, and not its size. The other quantities are unchecked. No measured shift was compared for Cs.", "limits": "There is no silicon channel, gate metal or fixed charge, and the layer was put at the interface by hand. The potentials have no explicit long-range electrostatics. PET-MAD's energies favour large dipoles more than r²SCAN's do, so it probably exaggerates differences between layers. The slab's free faces can set its gap. The melt's height is fixed by an assumed volume for each oxide, which the added thickness mostly repeats.", "note": "This is one small glass. Its step scatters from glass to glass by 0.6 to 1.2 V, depending on the layer, so only the mean of many is a prediction. A state's shares are as the DFT code divides it among the atoms, and another division would give other shares.", "zero_of_the_shifts": "The blank only adds HfO₂ to HfO₂, which should shift nothing, yet its vacuum step lies 0.26 ± 0.05 V from that of the stack with no layer, for an unknown cause. So the zero of these shifts is unsure by about that much, and those from the blank were mostly more negative than the measured ones.", "threshold_shift_of_all_cells_V": {"mean": -2.41, "standard_error": 0.131, "cells": 118, "mean_from_the_stack_with_no_layer": -2.133}, "r2SCAN": {"vacuum_step_hafnia_less_silica_eV": 0.536, "slab_gap_eV": 3.187, "highest_filled_state_shares": {"O": 0.91, "Si": 0.0, "Hf": 0.05, "Cs": 0.03}, "lowest_empty_state_shares": {"O": 0.5, "Si": 0.1, "Hf": 0.02, "Cs": 0.38}, "threshold_shift_V": -1.888, "largest_force_left_eV_per_angstrom": 0.157, "dopants": {"Cs": {"effective_coordination_number": 4.26, "oxygen_bond_angstrom": 2.95, "share_of_its_oxygens_on_Si": 0.64, "share_of_its_oxygens_on_Hf": 0.4}}, "Si_O_Si_bridges": 43, "oxygens_on_one_Si": 9, "O_O_bonds": 0}, "structure_from_the_learned_potentials": {"cell_angstrom": [10.5, 10.5, 30.0], "elements": "O O O O Si O O Si O Si O Si O O O O O Si Si O O Si Si Si O Si O O O Si O O O Si Si O O O Si O Si O O Si O Si O O Si O O O O O Si O O O O O O Si O Si Si O O O Si O O Si O O Hf O O O O O Hf O Hf Hf O O O Hf Hf O Hf Hf O O Hf Hf O O O O O O O O O Hf O O Hf Hf O O O O O O O Hf O O O Hf Hf Hf O Hf Hf O O O Hf O O O Hf O O O Hf O Hf O Hf O O Cs O Cs Cs Cs Cs Cs O Cs O Cs", "tags": "111010101100111010101010011111110101000001110000000000011001110011110001112212122212112122222111111122121221212212112121112111222212211221112122111111111111", "positions_angstrom": [[1.813, 3.417, 11.824], [8.006, 8.445, 9.484], [9.842, 2.205, 11.89], [5.884, 2.443, 5.364], [0.873, 1.944, 11.398], [0.564, 1.267, 5.279], [7.294, 1.513, 12.206], [8.22, 1.629, 8.164], [8.777, 6.023, 9.263], [3.498, 5.553, 10.418], [4.979, 0.571, 7.13], [3.121, 4.092, 7.547], [7.421, 2.206, 17.307], [0.182, 9.286, 9.405], [2.207, 5.974, 11.325], [8.508, 2.124, 5.125], [8.979, 10.248, 11.177], [9.2, 8.319, 5.742], [1.272, 8.223, 8.824], [8.0, 7.351, 5.136], [5.597, 0.925, 9.703], [5.835, 0.018, 8.383], [4.03, 10.367, 17.81], [1.862, 1.843, 8.642], [3.276, 1.653, 5.496], [4.214, 7.914, 8.907], [8.406, 1.904, 9.731], [3.206, 4.897, 8.968], [9.728, 7.642, 11.17], [1.146, 4.996, 12.187], [10.327, 5.04, 11.174], [0.756, 6.739, 9.249], [7.012, 6.582, 7.413], [10.062, 6.309, 10.246], [3.934, 6.487, 6.034], [2.764, 8.482, 9.369], [9.583, 1.3, 7.361], [5.411, 6.386, 5.34], [4.66, 1.943, 6.314], [0.157, 7.94, 5.092], [6.974, 6.236, 5.811], [1.6, 0.812, 12.155], [3.174, 1.63, 9.556], [8.551, 1.367, 11.312], [1.915, 0.639, 7.55], [9.534, 1.0, 5.758], [1.792, 3.168, 7.679], [2.84, 7.321, 5.175], [8.152, 7.243, 8.373], [7.395, 0.229, 7.976], [2.162, 9.77, 5.289], [4.149, 7.168, 7.476], [7.429, 4.682, 5.493], [3.195, 5.057, 6.259], [1.643, 8.293, 5.672], [4.314, 2.021, 11.816], [4.527, 6.805, 10.1], [9.048, 9.944, 5.491], [7.467, 2.858, 7.406], [4.11, 0.521, 16.378], [4.208, 4.508, 11.42], [4.197, 0.898, 10.627], [4.41, 3.12, 7.403], [1.981, 0.748, 5.905], [3.543, 3.313, 12.372], [0.702, 1.95, 9.76], [5.408, 8.985, 8.726], [3.568, 3.535, 13.902], [7.337, 3.072, 5.798], [9.196, 7.953, 7.345], [1.437, 8.235, 7.269], [9.353, 8.99, 10.29], [2.115, 8.536, 19.445], [0.427, 8.736, 21.281], [2.246, 0.607, 24.48], [0.493, 7.005, 24.904], [0.453, 3.475, 21.142], [2.249, 9.853, 22.895], [7.486, 5.969, 21.179], [5.746, 9.861, 22.892], [9.245, 0.608, 24.478], [5.746, 7.334, 23.093], [9.277, 10.156, 20.67], [5.746, 0.61, 24.476], [2.115, 6.11, 19.102], [9.257, 0.959, 19.071], [5.746, 2.084, 23.086], [7.582, 2.27, 19.185], [7.497, 8.447, 23.376], [7.496, 4.565, 24.849], [5.746, 5.86, 24.481], [0.497, 3.193, 23.378], [3.997, 4.564, 24.852], [0.592, 2.562, 17.294], [7.536, 7.341, 19.778], [0.369, 2.291, 19.143], [9.207, 3.538, 19.177], [3.978, 5.913, 20.878], [5.854, 6.157, 19.164], [5.656, 3.265, 19.326], [0.496, 4.563, 24.849], [9.246, 7.329, 23.083], [7.375, 0.703, 20.637], [7.499, 7.007, 24.903], [7.564, 8.734, 21.297], [7.497, 3.197, 23.375], [2.246, 7.326, 23.09], [0.51, 5.984, 21.144], [3.995, 8.445, 23.38], [9.244, 4.772, 20.804], [7.496, 9.815, 24.851], [0.494, 9.813, 24.846], [7.523, 3.478, 21.183], [2.246, 2.076, 23.088], [4.001, 0.722, 21.12], [4.04, 8.647, 21.15], [3.994, 7.006, 24.908], [5.742, 4.783, 20.745], [9.247, 2.079, 23.088], [9.24, 6.196, 19.231], [3.998, 3.447, 21.285], [2.237, 4.783, 20.726], [3.995, 3.196, 23.377], [4.04, 7.478, 19.446], [5.255, 0.536, 18.834], [2.259, 10.032, 20.743], [2.246, 5.856, 24.481], [5.745, 4.612, 22.894], [3.995, 1.756, 24.904], [3.997, 9.814, 24.853], [4.007, 2.128, 19.689], [7.495, 1.758, 24.901], [9.244, 9.857, 22.893], [9.238, 8.678, 19.283], [5.76, 10.033, 20.758], [9.247, 4.606, 22.892], [0.496, 1.754, 24.907], [2.352, 3.25, 19.326], [0.473, 7.358, 19.734], [5.963, 8.59, 19.389], [9.246, 5.859, 24.475], [0.659, 0.704, 20.625], [0.497, 8.442, 23.375], [2.248, 4.605, 22.896], [4.048, 9.958, 11.209], [7.63, 9.923, 16.972], [4.03, 8.745, 17.793], [6.816, 4.119, 10.508], [5.929, 2.108, 14.828], [6.383, 9.021, 12.171], [1.686, 1.196, 15.139], [2.582, 4.769, 16.363], [2.793, 0.53, 18.795], [9.141, 4.329, 16.32], [0.923, 5.334, 13.673], [2.104, 8.676, 12.743]]}, "structure_after_r2SCAN": {"cell_angstrom": [10.5, 10.5, 30.0], "elements": "O O O O Si O O Si O Si O Si O O O O O Si Si O O Si Si Si O Si O O O Si O O O Si Si O O O Si O Si O O Si O Si O O Si O O O O O Si O O O O O O Si O Si Si O O O Si O O Si O O Hf O O O O O Hf O Hf Hf O O O Hf Hf O Hf Hf O O Hf Hf O O O O O O O O O Hf O O Hf Hf O O O O O O O Hf O O O Hf Hf Hf O Hf Hf O O O Hf O O O Hf O O O Hf O Hf O Hf O O Cs O Cs Cs Cs Cs Cs O Cs O Cs", "tags": "111010101100111010101010011111110101000001110000000000011001110011110001112212122212112122222111111122121221212212112121112111222212211221112122111111111111", "positions_angstrom": [[1.902, 3.404, 11.807], [7.991, 8.434, 9.48], [9.886, 2.214, 11.879], [5.884, 2.443, 5.364], [0.914, 1.94, 11.397], [0.564, 1.267, 5.279], [7.371, 1.672, 12.247], [8.22, 1.629, 8.164], [8.823, 6.024, 9.244], [3.616, 5.523, 10.335], [4.979, 0.571, 7.13], [3.121, 4.092, 7.547], [8.435, 2.68, 16.926], [0.167, 9.281, 9.435], [2.38, 5.926, 11.306], [8.508, 2.124, 5.125], [8.931, 10.263, 11.188], [9.2, 8.319, 5.742], [1.287, 8.254, 8.832], [8.0, 7.351, 5.136], [5.592, 0.929, 9.688], [5.835, 0.018, 8.383], [5.118, 10.842, 17.375], [1.862, 1.843, 8.642], [3.276, 1.653, 5.496], [4.244, 7.924, 8.905], [8.4, 1.942, 9.732], [3.168, 4.944, 8.911], [9.713, 7.633, 11.176], [1.273, 5.0, 12.124], [10.432, 5.058, 11.142], [0.812, 6.766, 9.277], [7.012, 6.582, 7.413], [10.098, 6.329, 10.232], [3.934, 6.487, 6.034], [2.791, 8.502, 9.353], [9.583, 1.3, 7.361], [5.411, 6.386, 5.34], [4.66, 1.943, 6.314], [0.157, 7.94, 5.092], [6.974, 6.236, 5.811], [1.629, 0.79, 12.134], [3.164, 1.588, 9.568], [8.574, 1.394, 11.301], [1.915, 0.639, 7.55], [9.534, 1.0, 5.758], [1.792, 3.168, 7.679], [2.84, 7.321, 5.175], [8.152, 7.243, 8.373], [7.395, 0.229, 7.976], [2.162, 9.77, 5.289], [4.149, 7.168, 7.476], [7.429, 4.682, 5.493], [3.195, 5.057, 6.259], [1.643, 8.293, 5.672], [4.312, 1.893, 11.854], [4.605, 6.788, 10.045], [9.048, 9.944, 5.491], [7.467, 2.858, 7.406], [5.218, 0.983, 15.923], [4.355, 4.353, 11.159], [4.21, 0.827, 10.609], [4.41, 3.12, 7.403], [1.981, 0.748, 5.905], [3.682, 3.301, 12.249], [0.712, 1.969, 9.761], [5.425, 8.984, 8.664], [3.837, 3.715, 13.726], [7.337, 3.072, 5.798], [9.196, 7.953, 7.345], [1.437, 8.235, 7.269], [9.306, 8.99, 10.311], [3.183, 9.031, 18.993], [1.487, 9.24, 20.83], [3.305, 1.112, 24.039], [1.552, 7.511, 24.464], [1.513, 3.979, 20.699], [3.308, 10.359, 22.455], [8.542, 6.471, 20.728], [6.806, 10.366, 22.452], [10.304, 1.114, 24.037], [6.805, 7.839, 22.652], [10.329, 10.629, 20.238], [6.805, 1.116, 24.036], [3.154, 6.594, 18.674], [10.303, 1.442, 18.656], [6.805, 2.589, 22.646], [8.632, 2.748, 18.812], [8.556, 8.953, 22.935], [8.556, 5.071, 24.409], [6.805, 6.366, 24.04], [1.556, 3.699, 22.937], [5.056, 5.07, 24.412], [1.588, 3.04, 16.902], [8.591, 7.834, 19.328], [1.403, 2.789, 18.766], [10.244, 4.024, 18.776], [5.042, 6.424, 20.418], [6.929, 6.623, 18.704], [6.7, 3.74, 18.892], [1.555, 5.069, 24.409], [10.306, 7.834, 22.643], [8.423, 1.19, 20.227], [8.558, 7.513, 24.462], [8.628, 9.227, 20.842], [8.556, 3.703, 22.935], [3.305, 7.832, 22.649], [1.564, 6.485, 20.714], [5.054, 8.951, 22.939], [10.297, 5.282, 20.376], [8.555, 10.321, 24.41], [1.554, 10.318, 24.406], [8.564, 3.977, 20.739], [3.305, 2.582, 22.648], [5.049, 1.219, 20.68], [5.092, 9.152, 20.702], [5.053, 7.512, 24.467], [6.797, 5.276, 20.302], [10.306, 2.585, 22.648], [10.307, 6.685, 18.787], [5.051, 3.956, 20.837], [3.296, 5.277, 20.296], [5.054, 3.702, 22.937], [5.098, 7.974, 19.013], [6.321, 1.007, 18.394], [3.317, 10.518, 20.312], [3.305, 6.362, 24.041], [6.804, 5.117, 22.454], [5.054, 2.262, 24.463], [5.056, 10.32, 24.412], [5.052, 2.618, 19.259], [8.554, 2.263, 24.461], [10.303, 10.362, 22.452], [10.295, 9.174, 18.825], [6.812, 10.517, 20.329], [10.306, 5.112, 22.451], [1.555, 2.26, 24.467], [3.4, 3.733, 18.892], [1.533, 7.85, 19.306], [6.998, 9.066, 18.956], [10.305, 6.365, 24.035], [1.728, 1.196, 20.181], [1.556, 8.948, 22.934], [3.307, 5.111, 22.456], [4.123, 9.877, 11.185], [8.744, 10.508, 16.478], [5.092, 9.219, 17.298], [7.182, 4.368, 11.1], [6.586, 3.137, 14.914], [6.015, 9.969, 13.377], [2.436, 1.233, 15.1], [3.245, 5.21, 16.07], [3.866, 1.016, 18.309], [9.974, 4.907, 16.052], [1.06, 5.406, 13.592], [2.092, 8.626, 12.628]]}, "run_times": ["melt and quench of 2 cells with the learned potential PET-MAD, 64 runs (156 atoms): 2,062 to 5,764 s each on 4 vCPUs (AMD EPYC, Intel Xeon).", "r²SCAN relaxation, 125 runs (156 atoms): 145 to 1,074 s each on 16 vCPUs (AMD EPYC, Intel Xeon).", "HSE06 single point, 4 runs (156 atoms): 440 to 993 s each on 16 vCPUs (AMD EPYC, Intel Xeon)."]}